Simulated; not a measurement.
{"material": "amorphous As₂₆Te₇₄", "family": "selector and phase-change alloys", "design": {"base": "Te", "second": "As", "second_percent": 26, "third": null, "third_percent": 0, "fourth": null, "fourth_percent": 0}, "nominal_atomic_percent": {"As": 26.0, "Te": 74.0}, "method": "A learned potential (a NEP) made 4 melts of about 100 atoms at 1400 K. The DFT code then cooled them on r²SCAN+rVV10's own forces, from 1200 to 300 K at 14 K/ps under 0.3 GPa, at Γ, with large-core PAW datasets, a cutoff of 300 eV, a smearing of 0.15 eV, steps of 12 fs and a loose convergence of the electrons. It then relaxed the atoms and the volume at 0 K, with its usual datasets. The load was chosen to bring six trial glasses near their measured densities when a learned potential cooled them. So fast a quench leaves more disorder than a real glass has, and the composition may really crystallise or unmix. The DFT code calculated the cells in r²SCAN+rVV10 at Γ, without spin. A cell counts as relaxed if no force is over 0.15 eV/Å. A learned potential proposes how the ions follow a strain or a field, and directions in which it slides are pinned. That can leave one cell's modulus a fifth too high. The moduli are Voigt's averages, an upper bound. Neighbours are counted within 0.4 Å of the sum of their covalent radii but not across four-membered rings, and their means are over the atoms. The mean bond length averages each kind of bond's median. The formation energy is from the elements' crystals, in the same build and at the same cutoff but on their own k-meshes, with no correction. The electrons' responses are plain r²SCAN's. ε∞ and the Born charges are by perturbation theory, on a shifted 2×2×2 mesh. The spectrum is the DFT code's, of independent electrons on a 2×2×2 mesh, with the empty bands raised by HSE06's shift. Tauc's line is fitted where α is 100,000 to 400,000 per cm. The index is at 1550 nm, from that spectrum alone. The index leaves out the defects' absorption, below the Tauc gap or under 0.25 eV in r²SCAN. From that cut up to the foot of the range of Tauc's fit, or to 0.2 eV above the cut if that is higher, ε₂ is capped by a curve of Tauc's form, (1 − cut/E)², which is scaled to meet the spectrum there, so that ε₂ falls to zero with no step. That shape is a choice. The index's standard error holds the cut and the cap still. A nearly gapless cell's index can be a fifth from the others'. The gap between a cell's HSE06 levels is left out where its gap at Γ in r²SCAN+rVV10 is under 0.25 eV, as such a cell may have a lower state with spin. In plain r²SCAN the mean gap of the cells whose HSE06 gaps are given is 0.70 eV at Γ, but 0.54 eV on the spectrum's mesh, so a gap at Γ can overstate a cell's band gap.", "check_against_measurements": "None of these values has been checked against measurements.", "density_g_per_cm3": {"mean": 5.45, "standard_error": 0.017, "cells": 4}, "youngs_modulus_gpa": null, "refractive_index": {"mean": 4.277, "standard_error": 0.068, "cells": 4}, "static_dielectric_constant": {"mean": 25.246, "standard_error": 1.301, "cells": 3}, "tauc_gap_ev": {"mean": 0.781, "standard_error": 0.021, "cells": 4}, "mean_coordination": {"mean": 2.39, "standard_error": 0.01, "cells": 4}, "mean_bond_length_angstrom": {"mean": 2.704, "standard_error": 0.002, "cells": 4}, "formation_energy_ev_per_atom": {"mean": 0.112, "standard_error": 0.002, "cells": 4}, "reuss_lower_bound_on_youngs_modulus_gpa": null, "neighbours": {"As": {"As": {"number": 0.788, "median_distance_angstrom": 2.498}, "Te": {"number": 2.25, "median_distance_angstrom": 2.648}}, "Te": {"As": {"number": 0.791, "median_distance_angstrom": 2.648}, "Te": {"number": 1.372, "median_distance_angstrom": 2.81}}}, "spectrum": {"note": "Near and below the gap it includes the defect states that so fast a quench leaves. There one cell's transition can dominate, and so coarse a mesh can exaggerate it.", "photon_energy_ev": [0.3, 0.8, 1.3, 1.8, 2.3, 2.8, 3.3, 3.8], "epsilon_2": [0.0, 1.004, 7.599, 15.062, 18.572, 17.685, 15.129, 12.167]}, "each_cells_hse06_gap_between_levels_at_gamma_ev": [null, 0.924, 1.082, 1.025], "hse06_shift_of_the_spectrum_ev": 0.321, "each_cells_refractive_index": [4.389, 4.385, 4.106, 4.222], "notes_on_the_results": {"why_null": "Values of youngs_modulus_gpa and reuss_lower_bound_on_youngs_modulus_gpa that aren't known to be sound are left out.", "remarks": ["Cell 1 gave no response to a field. Its gap in r²SCAN is under 0.25 eV, at Γ or on a 2×2×2 mesh, which is too narrow for a response to a field.", "HSE06's highest filled and lowest empty levels at Γ may be a defect's.", "HSE06's shift is how much further apart it puts the six levels on each side of the gap, on average, than r²SCAN does.", "Tauc's line is fitted to the cells' mean r²SCAN spectrum of independent electrons, raised by HSE06's shift, where α is 100,000 to 400,000 cm⁻¹.", "The cells that have a spectrum have a mean density of 5.450 g/cm³.", "These cells' mean spectrum absorbs at the index's wavelength (α is about 9,000 cm⁻¹, before any cap), so that figure is the real part.", "The index depends on the place and the shape of its cut. With a linear ramp from 0.2 eV below the cut to 0.2 eV above it, in place of the cap, it would be 4.285."]}, "run_times": ["melt and quench on a learned NEP in LAMMPS, and an anneal on PET-MAD-S 1.6, of which only 4 hot melts are used here, 6 runs (100 atoms): 922 to 1,618 s each on 4 vCPUs (AMD EPYC).", "r²SCAN+rVV10 dynamics in the DFT code, for one of a quench's four stages, 16 runs (100 atoms): 152 to 244 s each on one H100.", "r²SCAN+rVV10 relaxation, 4 runs (100 atoms): 157 to 315 s each on 8 vCPUs (AMD EPYC).", "r²SCAN optical spectrum and HSE06 levels in the DFT code, 4 runs (100 atoms): 246 to 552 s each on 16 vCPUs (Intel Xeon).", "r²SCAN+rVV10 elastic constants in the DFT code, with the ions' moves proposed by the learned potential PET-MAD-S 1.6, 4 runs (100 atoms): 192 to 372 s each on 16 vCPUs (AMD EPYC).", "r²SCAN response to a field in the DFT code, 3 runs (100 atoms): 23 to 39 s each on one H100.", "r²SCAN+rVV10 force constants in the DFT code, along moves proposed by the learned potential PET-MAD-S 1.6, 3 runs (100 atoms): 229 to 250 s each on 16 vCPUs (AMD EPYC, Intel Xeon)."]}